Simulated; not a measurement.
{"formula": "RbSrMnCl5", "space_group": "C2/c", "property": "Bader charges", "method": {"name": "r²SCAN+U+rVV10 (U = 1.7 eV on Mn), with Bader's analysis of the density", "program": "our DFT code", "known_error": "In our tests on over 100 crystals, our DFT code's and VASP's mean charges of an element differed by 0.01 e in the median, and by about 0.3 e at most, in perchlorates, where our DFT code's match a calculation with all the electrons."}, "notes": ["A Bader charge is not an oxidation state: in a salt it's usually smaller, and in an alloy it also counts how the atoms share the space.", "Our own script averages the atoms' charges, and gives any maximum of the density on a bond between two like atoms of a non-metal or metalloid to those atoms.", "The remaining notes are on the crystal's structure and ground state.", "In our tests on five chlorides and bromides, the gap in r²SCAN with a U was up to 1.5 eV too narrow.", "r²SCAN+U+rVV10 can choose the wrong magnetic order, or give one to a crystal that really has none."], "caution": "The crystal's structure or ground state is in some doubt; see the notes after the results.", "values": {"mean_charges_e": {"Rb": 0.88, "Sr": 1.63, "Mn": 1.42, "Cl": -0.79}, "mean_basin_volumes_Å3": {"Rb": 29.5, "Sr": 18.8, "Mn": 14.4, "Cl": 37.7}}, "structure": {"cell": {"a": 9.021, "b": 12.48, "c": 9.872, "beta": 111.81}, "sites": [["Rb", "4e", 0, 0.3525, 0.25], ["Sr", "4a", 0, 0, 0], ["Mn", "4e", 0, 0.6829, 0.25], ["Cl", "4e", 0, 0.1004, 0.25], ["Cl", "8f", 0.1241, 0.2077, 0.6267], ["Cl", "8f", 0.1709, 0.4294, 0.9399]], "relaxed_in": "r²SCAN+U+rVV10 (U = 1.7 eV on Mn)", "starting_structure": "a calculated one from the Alexandria database"}, "ground_state": {"method": "r²SCAN+U+rVV10", "program": "our DFT code", "energy_above_hull_meV_per_atom": 90, "magnetic_order": "ferromagnetic", "kind_of_order_is_decided_in_this_method": false}, "notes_on_the_results": {"notes": ["The basins leave out 3% of the cell, where the density is under 0.001 electrons per bohr³.", "The remaining notes are on the crystal's structure and ground state.", "The magnetic order is undecided, since the lowest states are too close to rank with confidence.", "The gap depends on the order: in r²SCAN+U+rVV10 and on the same k-points, another state, with opposed spins and no net moment, has a gap that is 0.26 eV wider."]}, "run_times": {"this_property": ["Our DFT code, r²SCAN+U+rVV10 single point with Bader charges (16 atoms, 84 k-points, spin-polarised): 76 s on 16 vCPUs (Intel Xeon)."]}}